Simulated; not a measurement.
{"formula": "SrCaNi(PO4)2", "space_group": "P-1", "property": "electric field gradients and quadrupole couplings", "method": {"name": "r²SCAN+U (U = 2.4 eV on Ni)", "program": "our DFT code", "known_error": "In our tests on 74 crystals, none a known magnet or with a U, 83 quadrupole couplings lay typically 10% from the measured ones, but small ones can be far off, and in four salts with nearly degenerate d orbitals Fe's Mössbauer splittings were mostly 1.6 to 3 times too large."}, "notes": ["The gradients are for atoms at rest. Vzz is the tensor's principal value of largest size. A coupling is the size of eQVzz/h, for the isotope's tabulated quadrupole moment Q (Stone, IAEA, INDC(NDS)-0833, 2021). A site's number counts its element's sites in the structure's order.", "The gradient at Ni is less sure than the known error says. In our repeats of gradients over 0.3 × 10²¹ V/m² that passed our other checks, our DFT code's and VASP's sizes differed by over a quarter at 17 of 48 sites of Ni and 12 of 44 of Ir, against 4% of all others.", "The gradients are those of the magnetic state, whose order, uneven filling of the orbitals or slight distortion can give a site a gradient or an asymmetry that the structure's symmetry forbids. Where it makes a site's atoms differ, the largest is given. An NQR line leaves out the hyperfine field of that order, which would split it.", "The remaining notes are on the crystal's structure and ground state.", "In our tests on oxides of divalent Mn or Ni, the gap in r²SCAN with a U was mostly too narrow, by up to 1.8 eV.", "r²SCAN+U can choose the wrong magnetic order, or give one to a crystal that really has none."], "caution": "Some of these results are doubtful; see the notes after them.", "values": {"sites": {"Sr": {"Vzz_1e21_V_per_m2": 6.08, "asymmetry": 0.88, "isotope": "87Sr", "quadrupole_coupling_size_MHz": 44.8, "highest_NQR_line_MHz": 6.98}, "Ca": {"Vzz_1e21_V_per_m2": -2.52, "asymmetry": 0.34, "isotope": "43Ca", "quadrupole_coupling_size_MHz": 2.49, "highest_NQR_line_MHz": 0.527}, "Ni": {"Vzz_1e21_V_per_m2": 7.58, "asymmetry": 0.18, "isotope": "61Ni", "quadrupole_coupling_size_MHz": 29.7, "highest_NQR_line_MHz": 14.9}, "P1": {"Vzz_1e21_V_per_m2": 1.83, "asymmetry": 0.4}, "P2": {"Vzz_1e21_V_per_m2": -2.65, "asymmetry": 0.22}, "O1": {"Vzz_1e21_V_per_m2": 10.2, "asymmetry": 0.48, "Vzz_axis": "towards a neighbouring P", "isotope": "17O", "quadrupole_coupling_size_MHz": 6.3, "highest_NQR_line_MHz": 1.81}, "O2": {"Vzz_1e21_V_per_m2": 7.96, "asymmetry": 0.1, "Vzz_axis": "towards a neighbouring P", "isotope": "17O", "quadrupole_coupling_size_MHz": 4.93, "highest_NQR_line_MHz": 1.48}, "O3": {"Vzz_1e21_V_per_m2": 9.51, "asymmetry": 0.42, "Vzz_axis": "towards a neighbouring P", "isotope": "17O", "quadrupole_coupling_size_MHz": 5.88, "highest_NQR_line_MHz": 1.71}, "O4": {"Vzz_1e21_V_per_m2": 9.22, "asymmetry": 0.56, "Vzz_axis": "towards a neighbouring P", "isotope": "17O", "quadrupole_coupling_size_MHz": 5.7, "highest_NQR_line_MHz": 1.62}, "O5": {"Vzz_1e21_V_per_m2": 8.32, "asymmetry": 0.27, "Vzz_axis": "towards a neighbouring P", "isotope": "17O", "quadrupole_coupling_size_MHz": 5.15, "highest_NQR_line_MHz": 1.52}, "O6": {"Vzz_1e21_V_per_m2": 7.95, "asymmetry": 0.15, "Vzz_axis": "towards a neighbouring P", "isotope": "17O", "quadrupole_coupling_size_MHz": 4.92, "highest_NQR_line_MHz": 1.47}, "O7": {"Vzz_1e21_V_per_m2": 8.36, "asymmetry": 0.46, "Vzz_axis": "towards a neighbouring P", "isotope": "17O", "quadrupole_coupling_size_MHz": 5.17, "highest_NQR_line_MHz": 1.49}, "O8": {"Vzz_1e21_V_per_m2": 8.03, "asymmetry": 0.57, "Vzz_axis": "towards a neighbouring P", "isotope": "17O", "quadrupole_coupling_size_MHz": 4.97, "highest_NQR_line_MHz": 1.41}}}, "structure": {"cell": {"a": 5.627, "b": 6.855, "c": 9.312, "alpha": 109.12, "beta": 101.34, "gamma": 98.41}, "sites": [["Sr", "2i", 0.23, 0.1931, 0.4343], ["Ca", "2i", 0.5139, 0.4238, 0.164], ["Ni", "2i", 0.1425, 0.852, 0.0585], ["P", "2i", 0.1134, 0.5827, 0.2746], ["P", "2i", 0.3434, 0.0339, 0.7998], ["O", "2i", 0.0838, 0.4095, 0.1109], ["O", "2i", 0.1094, 0.4578, 0.6596], ["O", "2i", 0.1335, 0.9666, 0.8737], ["O", "2i", 0.1452, 0.7997, 0.2578], ["O", "2i", 0.2353, 0.0048, 0.6301], ["O", "2i", 0.3541, 0.5664, 0.3797], ["O", "2i", 0.4557, 0.0999, 0.1906], ["O", "2i", 0.4887, 0.2646, 0.905]], "relaxed_in": "r²SCAN+U (U = 2.4 eV on Ni)", "starting_structure": "a calculated one from the Materials Project"}, "ground_state": {"method": "r²SCAN+U", "program": "our DFT code", "energy_above_hull_meV_per_atom": 22, "magnetic_order": "antiferromagnetic"}, "notes_on_the_results": {"notes": ["By Löwdin's projections, O1's p orbital along the axis of Vzz holds 1.57 electrons, and the two across it 1.80 each on average; O3's p orbital along the axis of Vzz holds 1.57 electrons, and the two across it 1.79 each on average; O4's p orbital along the axis of Vzz holds 1.57 electrons, and the two across it 1.79 each on average. These counts move charge from anions to cations, so they compare only between sites with like neighbours, and to about 0.03 electron. In our tests such counts followed large changes of a gradient, but not always those of about 10%.", "Where the asymmetry is near 1, Vzz's sign and axis say little."]}, "run_times": {"this_property": ["Our DFT code, r²SCAN+U single point with electric field gradients (52 atoms, 80 k-points, spin-polarised): 1.9 min on 16 vCPUs (AMD EPYC).", "Our DFT code, r²SCAN+U single point (52 atoms, 80 k-points, spin-polarised): 2.2 min on 16 vCPUs (AMD EPYC).", "Together these used 66 vCPU-minutes."]}}